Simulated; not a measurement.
{"formula": "AlSb", "space_group": "F-43m", "property": "the optical frequencies, with the atoms that move in each", "method": {"name": "lattice dynamics at Γ, starting from the crystal as relaxed in r²SCAN+D3", "program": "our DFT code", "run_in": "r²SCAN+D3", "as_run": ["Our DFT code calculated the vibrations at Γ by perturbation theory in r²SCAN+D3, for the relaxed crystal."], "in_general": "The harmonic frequencies at the zone centre of the primitive cell are calculated in the ground state's own method and magnetic order, for a metal or an insulator. They leave out the longitudinal shift, anharmonicity and the rest of the zone, so they can't show that a crystal is stable. Against 15 or more crystals' measurements, r²SCAN's and HSE06's highest frequency was typically 2 or 3% off, more if soft. Our DFT code gives the force constants, or VASP the forces on displaced atoms, from which our own scripts take them. The scripts impose the crystal's symmetry and the acoustic sum rule, and find the modes."}, "notes": ["Our DFT code calculated the vibrations at Γ by perturbation theory in r²SCAN+D3, for the relaxed crystal."], "values": {"lowest_optical_vibration_at_Γ_in_cm⁻¹": 319, "highest_vibration_at_Γ_without_the_longitudinal_shift_in_cm⁻¹": 319}, "structure": {"cell": {"a": 6.149}, "sites": [["Al", "4a", 0, 0, 0], ["Sb", "4c", 0.25, 0.25, 0.25]], "relaxed_in": "r²SCAN+D3", "starting_structure": "a measured one from the Crystallography Open Database"}, "notes_on_the_results": {"notes": ["Optical vibrations at Γ in cm⁻¹: 319 (×3). Its kinetic energy is 82% Al and 18% Sb. In a polar crystal these are the transverse frequencies.", "Each element's frequency in cm⁻¹, if one of its atoms moved in every primitive cell, all in step, with the other atoms held, as a root mean square over sites and directions: Al 289 and Sb 136. The root mean square of all the frequencies at Γ, with the three acoustic ones as zero, is 226 cm⁻¹."]}, "run_times": {"this_calculation": ["Our DFT code, r²SCAN+D3 DFPT Γ-point phonons with their ground state (2 atoms, 6×6×6 k-mesh): 5 s on 4 vCPUs (Intel Xeon)."]}}